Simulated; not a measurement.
{"formula": "PdTe2", "space_group": "C2/m", "property": "electric field gradients and quadrupole couplings", "method": {"name": "r²SCAN+rVV10", "program": "our DFT code", "known_error": "In our tests on 74 crystals, 83 quadrupole couplings of various elements lay typically 10% from the measured ones, and within 25% four times in five, though small ones can be far off."}, "notes": ["The gradients are for atoms at rest. Vzz is the tensor's principal value of largest size. A coupling is the size of eQVzz/h, for the isotope's tabulated quadrupole moment Q (Stone, IAEA, INDC(NDS)-0833, 2021). A site's number counts its element's sites in the structure's order.", "Spin–orbit coupling is left out, which can move the gradients at and beside Te. In our tests it moved some heavy elements' by next to nothing, and Bi's in Bi₂Se₃ by over half."], "caution": "Some of these results are doubtful; see the notes after them.", "structure": {"cell": {"a": 20.728, "b": 4.081, "c": 5.35, "beta": 90.48}, "sites": [["Pd", "2a", 0, 0, 0], ["Pd", "4i", 0.3373, 0, 0.5123], ["Te", "4i", 0.1216, 0, 0.1986], ["Te", "4i", 0.2164, 0, 0.754], ["Te", "4i", 0.4565, 0, 0.2898]], "relaxed_in": "r²SCAN+rVV10", "starting_structure": "a calculated one from the Alexandria database"}, "values": {"sites": {"Pd1": {"Vzz_1e21_V_per_m2": 2.27, "asymmetry": 0.56, "Vzz_axis": "towards a neighbouring Te", "isotope": "105Pd", "quadrupole_coupling_size_MHz": 36.2, "highest_NQR_line_MHz": 10.3}, "Pd2": {"Vzz_1e21_V_per_m2": -1.52, "asymmetry": 0.66, "Vzz_axis": "along b", "isotope": "105Pd", "quadrupole_coupling_size_MHz": 24.3, "highest_NQR_line_MHz": 6.79}, "Te1": {"Vzz_1e21_V_per_m2": -15.7, "asymmetry": 0.76}, "Te2": {"Vzz_1e21_V_per_m2": 31.5, "asymmetry": 0.03}, "Te3": {"Vzz_1e21_V_per_m2": 32.9, "asymmetry": 0.35}}}, "ground_state": {"method": "r²SCAN+rVV10", "program": "our DFT code", "energy_above_hull_meV_per_atom": 36, "magnetic_order": "none"}, "notes_on_the_results": {"notes": ["By Löwdin's projections, Pd1's d orbitals hold 9.22 electrons, and dxy + dx²−y² − (dxz + dyz)/2 − dz² is +0.03, with z along the axis of Vzz; Pd2's d orbitals hold 9.23 electrons, and dxy + dx²−y² − (dxz + dyz)/2 − dz² is +0.06, with z along the axis of Vzz. These counts move charge from anions to cations, so they compare only between sites with like neighbours, and to about 0.03 electron. A positive imbalance makes Vzz more positive, but uneven p orbitals, which aren't counted, often outweigh it.", "The gradient at Pd1 and Pd2 is what is left of large parts that cancel. In our repeats of gradients over 0.3 × 10²¹ V/m² that passed our other checks, our DFT code's and VASP's sizes differed by over a quarter at 3 of 36 sites of Pd and 12 of 55 of Pt.", "At Te1, Te2 and Te3, a coarser mesh of k-points may change the gradient by up to a quarter, or by 0.04 × 10²¹ V/m² where it is small.", "The remaining notes are on the crystal's structure and ground state.", "The crystal lies 36 meV per atom above another structure of this formula, a measured one (COD 2004955) in space group P-3m1."]}, "run_times": {"this_property": ["Our DFT code, r²SCAN+rVV10 single point with electric field gradients, 2 runs (9 atoms): 17 s (960 k-points) and 40 s (1,760 k-points) on 16 vCPUs (AMD EPYC).", "Our DFT code, r²SCAN+rVV10 single point (9 atoms, 400 k-points): 16 s on 16 vCPUs (AMD EPYC).", "Together these used 19 vCPU-minutes."]}}